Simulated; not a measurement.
{"material": "Sn on 6H-SiC(0001)", "family": "contacts to silicon carbide", "design": {"semiconductor": "6H-SiC", "face": "(0001)", "contact": "Sn"}, "name": "Sn on 6H-SiC(0001)", "semiconductor": "6H-SiC", "semiconductor_face": "(0001)", "contact": "Sn", "contact_structure": "white tin", "contact_space_group": "I4_1/amd", "spin": "none, so any magnetic order is left out", "terminating_element": null, "segregated_element": null, "method": "Periodic cells of alternating semiconductor and contact, each with two interfaces and its own orientation of the contact, which takes the strain. The learned potential PET-MAD chose each cell's endings and arrangement. Our DFT code then relaxed all but the semiconductor's middle in r²SCAN (PAW, 480 eV). A barrier joins r²SCAN's Fermi level to the bulk's HSE06 band edges through the electrostatic potential in that middle, with spin–orbit coupling in the valence edge. It is the named face's, and the interface energy is the mean of that face's and the opposite one's. The interface energy is against the bulk semiconductor and the strained contact, whose strain energy is the learned potential's, at the chemical potentials given, which are in the middle of any range that is left free, and against the pure element for any added atoms. That with no reservoir has each cell at the potentials that favour it least, of those that the two crystals allow. A relaxation has settled once its forces are under 0.12 eV/Å and the next step promises under 0.03 eV, or once they are under 0.35 eV/Å and two steps have gained under 0.03 eV.", "check_against_measurements": {"summary": "This method failed its comparison with measurements on such contacts. Against 8 published barriers of cleanly laid or reacted contacts on bare 6H-SiC, it was 0.39 eV off (root mean square), and 0.18 eV too high on average. Seven more, on oxygen-covered 3C-SiC, were 0.71 eV too low. Over all 15, the difference between two contacts was 0.51 eV off, which is worse than the 0.41 eV of predicting none, and had the right sign in only 12 of 23 pairs that differ by 0.2 eV or more. Most compounds, and interface energies, are unchecked. The calculated gaps are 0.11 to 0.14 eV under the measured ones in Hara's thesis (Kyoto University). So these values are this method's, and aren't known to be a real contact's.", "properties": {}}, "notes": ["on this polar face the barrier is rough, as the potential's slope in the semiconductor's middle is followed in a straight line to the face", "every interface is clean and at 0 K; the search lets the outer 3 to 4 Å of each crystal mix, which for a reactive metal can take up most or all of the contact, as that may be only 11 Å thick", "the search is short and can miss the lowest arrangement, and the barriers have no image lowering or band bending", "the k-mesh is shifted to leave out the zone's centre, so states at a band's very edge aren't sampled; a negative barrier means that the Fermi level lies in the band, and its size is rough", "VASP supplied the band edges' small steps from the k-mesh to the true extrema, and the spin–orbit shift", "the search could add or remove outer atoms, so the element that meets the contact needn't be the one that usually ends this face"], "electron_barrier_eV": 0.88, "hole_barrier_eV": 2.03, "hse06_band_gap_eV": 2.91, "interface_energy_J_per_m2": 1.61, "interface_energy_with_no_reservoir_J_per_m2": 1.61, "values_are": "means over the cells", "cells_without_a_result": 0, "barrier_standard_error_eV": 0.19, "barrier_standard_error_is": "from the 0.27 eV by which such a contact's cells usually scatter", "chemical_potentials_against_the_elements_eV": {"Si": -0.36, "C": -0.36, "Sn": 0.0}, "cells": [{"contact_face": "(110)", "contact_strains_percent": [3.4, -4.3], "area_angstrom2": 65.6, "formula": "C72Si72Sn39", "electron_barrier_eV": 0.88, "hole_barrier_eV": 2.03, "interface_energy_J_per_m2": 1.69, "rough_electron_barrier_at_the_opposite_face_eV": 1.96, "k_mesh": [4, 4, 1], "largest_force_eV_per_angstrom": 0.079, "relaxation_settled": true, "thickest_mixed_layer_angstrom": 0.0, "contact_atoms": 39, "contact_atoms_over_3.6_angstrom_from_the_semiconductors": 24, "structure_from_the_learned_potential": {"lattice_angstrom": [[6.153, 0.0, 0.0], [0.0, 10.658, 0.0], [1.621, -2.572, 39.533]], "species": ["Sn", "Sn", "Sn", "Sn", "Sn", "Sn", "Sn", "Sn", "Sn", "Sn", "Sn", "Sn", "C", "C", "C", "C", "C", "C", "C", "C", "Si", "Si", "Si", "Si", "Si", "Si", "Si", "Si", "C", "C", "C", "C", "C", "C", "C", "C", "Si", "Si", "Si", "Si", "Si", "Si", "Si", "Si", "C", "C", "C", "C", "C", "C", "C", "C", "Si", "Si", "Si", "Si", "Si", "Si", "Si", "Si", "C", "C", "C", "C", "C", "C", "C", "C", "Si", "Si", "Si", "Si", "Si", "Si", "Si", "Si", "C", "C", "C", "C", "C", "C", "C", "C", "Si", "Si", "Si", "Si", "Si", "Si", "Si", "Si", "C", "C", "C", "C", "C", "C", "C", "C", "Si", "Si", "Si", "Si", "Si", "Si", "Si", "Si", "C", "C", "C", "C", "C", "C", "C", "C", "Si", "Si", "Si", "Si", "Si", "Si", "Si", "Si", "C", "C", "C", "C", "C", "C", "C", "C", "Si", "Si", "Si", "Si", "Si", "Si", "Si", "Si", "C", "C", "C", "C", "C", "C", "C", "C", "Si", "Si", "Si", "Si", "Si", "Si", "Si", "Si", "Sn", "Sn", "Sn", "Sn", "Sn", "Sn", "Sn", "Sn", "Sn", "Sn", "Sn", "Sn", "Sn", "Sn", "Sn", "Sn", "Sn", "Sn", "Sn", "Sn", "Sn", "Sn", "Sn", "Sn", "Sn", "Sn", "Sn"], "cartesian_positions_angstrom": [[5.807, 3.186, -15.669], [2.018, 0.987, -15.698], [3.242, 5.086, -15.58], [4.334, 9.475, -15.592], [3.059, 8.881, -12.619], [4.622, 6.225, -12.624], [0.007, 8.876, -12.623], [1.538, 6.212, -12.608], [1.516, 0.883, -12.609], [0.012, 3.568, -12.595], [4.618, 0.899, -12.605], [3.076, 3.527, -12.599], [3.076, 8.88, -10.367], [4.614, 6.214, -10.372], [-0.0, 8.88, -10.372], [1.536, 6.215, -10.364], [4.615, 0.889, -10.363], [3.075, 3.55, -10.356], [6.152, 3.55, -10.349], [1.538, 0.887, -10.354], [3.076, 7.103, -9.783], [4.615, 9.768, -9.783], [-0.002, 7.104, -9.781], [1.537, 9.766, -9.78], [4.612, 4.441, -9.778], [1.538, 4.441, -9.773], [6.152, 1.773, -9.773], [3.078, 1.774, -9.773], [3.075, 7.104, -7.873], [4.614, 9.768, -7.873], [6.151, 7.105, -7.872], [1.537, 9.768, -7.871], [4.613, 4.441, -7.87], [1.537, 4.441, -7.866], [-0.001, 1.776, -7.867], [3.075, 1.776, -7.867], [1.537, 7.992, -7.246], [4.613, 7.993, -7.246], [-0.002, 10.656, -7.244], [3.076, -0.002, -7.244], [3.076, 5.329, -7.243], [-0.002, 5.329, -7.243], [4.613, 2.665, -7.242], [1.537, 2.664, -7.241], [-0.002, -0.0, -5.344], [3.075, -0.001, -5.344], [1.537, 2.664, -5.342], [-0.002, 5.329, -5.343], [4.614, 2.665, -5.343], [3.075, 5.329, -5.343], [1.537, 7.993, -5.344], [4.614, 7.993, -5.344], [4.614, 9.769, -4.724], [1.537, 9.77, -4.724], [6.152, 1.776, -4.723], [4.614, 4.441, -4.723], [3.076, 1.776, -4.724], [1.537, 4.441, -4.723], [6.153, 7.105, -4.724], [3.075, 7.105, -4.724], [4.615, 9.77, -2.831], [1.538, 9.77, -2.831], [6.153, 1.776, -2.831], [4.615, 4.441, -2.831], [3.077, 1.776, -2.831], [1.538, 4.441, -2.831], [6.153, 7.105, -2.831], [3.077, 7.105, -2.831], [3.077, 8.882, -2.204], [6.153, 8.882, -2.204], [4.615, 0.888, -2.204], [3.077, 3.553, -2.204], [1.538, 0.888, -2.204], [6.153, 3.553, -2.204], [4.615, 6.217, -2.204], [1.538, 6.217, -2.204], [3.077, 8.882, -0.317], [6.153, 8.882, -0.317], [4.615, 0.888, -0.317], [3.077, 3.553, -0.317], [1.538, 0.888, -0.317], [6.153, 3.553, -0.317], [4.615, 6.217, -0.317], [1.538, 6.217, -0.317], [0.0, 0.0, 0.314], [3.077, 0.0, 0.314], [1.538, 2.664, 0.314], [0.0, 5.329, 0.314], [4.615, 2.664, 0.314], [3.077, 5.329, 0.314], [1.538, 7.993, 0.314], [4.615, 7.993, 0.314], [0.0, 0.0, 2.206], [3.077, 0.0, 2.206], [1.538, 2.664, 2.206], [0.0, 5.329, 2.206], [4.615, 2.664, 2.206], [3.077, 5.329, 2.206], [1.538, 7.993, 2.206], [4.615, 7.993, 2.206], [3.077, 8.882, 2.831], [6.153, 8.882, 2.831], [4.615, 0.888, 2.831], [3.077, 3.553, 2.831], [1.538, 0.888, 2.831], [6.153, 3.553, 2.831], [4.615, 6.217, 2.831], [1.538, 6.217, 2.831], [3.076, 8.883, 4.728], [6.152, 8.882, 4.726], [4.614, 0.888, 4.722], [3.078, 3.553, 4.722], [1.536, 0.886, 4.721], [6.157, 3.554, 4.723], [4.616, 6.22, 4.724], [1.54, 6.22, 4.725], [4.615, 9.772, 5.349], [1.535, 9.77, 5.35], [6.153, 1.776, 5.341], [4.617, 4.443, 5.341], [3.073, 1.774, 5.339], [1.542, 4.443, 5.346], [6.154, 7.106, 5.348], [3.078, 7.107, 5.35], [3.065, 1.772, 7.23], [4.622, 4.441, 7.235], [6.148, 1.777, 7.235], [1.548, 4.445, 7.243], [3.082, 7.108, 7.25], [0.004, 7.105, 7.249], [1.53, 9.77, 7.25], [4.615, 9.774, 7.25], [4.603, 2.661, 7.839], [1.53, 2.667, 7.856], [0.006, 5.326, 7.864], [3.07, 10.656, 7.864], [3.093, 5.33, 7.87], [4.621, 7.997, 7.872], [1.543, 7.993, 7.874], [-0.004, 0.011, 7.878], [4.574, 2.648, 9.719], [1.516, 2.672, 9.756], [3.057, 10.649, 9.772], [3.114, 5.335, 9.782], [1.547, 7.991, 9.787], [4.629, 8.001, 9.784], [0.018, 5.319, 9.773], [6.145, 0.022, 9.802], [0.011, 7.095, 10.391], [3.038, 1.77, 10.372], [1.577, 4.448, 10.382], [4.603, 9.781, 10.396], [4.642, 4.407, 10.402], [6.121, 1.817, 10.41], [1.524, 9.773, 10.416], [3.094, 7.108, 10.42], [5.398, 3.149, 12.731], [1.742, 4.443, 13.033], [6.137, 6.885, 13.047], [2.955, 1.754, 13.035], [3.238, 7.208, 13.078], [1.395, 9.604, 13.079], [4.631, 9.947, 13.054], [1.571, 0.768, 15.522], [2.776, 5.467, 15.655], [5.595, 3.006, 15.824], [4.184, 9.571, 15.987], [0.403, 7.364, 15.962], [5.084, 5.554, 17.636], [0.339, 9.937, 17.928], [1.668, 3.595, 17.818], [2.763, 7.85, 17.891], [3.882, 1.475, 17.645], [2.746, 10.417, 19.94], [4.175, 3.98, 20.098], [5.173, 8.12, 19.884], [0.202, 1.825, 19.748], [1.338, 5.981, 19.818], [0.229, 4.466, 22.217], [1.238, 8.708, 22.035], [2.47, 2.381, 21.911], [3.652, 6.545, 21.839], [5.045, 0.177, 21.921]]}, "structure_relaxed_in_r2scan": {"lattice_angstrom": [[6.153, 0.0, 0.0], [0.0, 10.658, 0.0], [1.818, -2.521, 39.515]], "species": ["Sn", "Sn", "Sn", "Sn", "Sn", "Sn", "Sn", "Sn", "Sn", "Sn", "Sn", "Sn", "C", "C", "C", "C", "C", "C", "C", "C", "Si", "Si", "Si", "Si", "Si", "Si", "Si", "Si", "C", "C", "C", "C", "C", "C", "C", "C", "Si", "Si", "Si", "Si", "Si", "Si", "Si", "Si", "C", "C", "C", "C", "C", "C", "C", "C", "Si", "Si", "Si", "Si", "Si", "Si", "Si", "Si", "C", "C", "C", "C", "C", "C", "C", "C", "Si", "Si", "Si", "Si", "Si", "Si", "Si", "Si", "C", "C", "C", "C", "C", "C", "C", "C", "Si", "Si", "Si", "Si", "Si", "Si", "Si", "Si", "C", "C", "C", "C", "C", "C", "C", "C", "Si", "Si", "Si", "Si", "Si", "Si", "Si", "Si", "C", "C", "C", "C", "C", "C", "C", "C", "Si", "Si", "Si", "Si", "Si", "Si", "Si", "Si", "C", "C", "C", "C", "C", "C", "C", "C", "Si", "Si", "Si", "Si", "Si", "Si", "Si", "Si", "C", "C", "C", "C", "C", "C", "C", "C", "Si", "Si", "Si", "Si", "Si", "Si", "Si", "Si", "Sn", "Sn", "Sn", "Sn", "Sn", "Sn", "Sn", "Sn", "Sn", "Sn", "Sn", "Sn", "Sn", "Sn", "Sn", "Sn", "Sn", "Sn", "Sn", "Sn", "Sn", "Sn", "Sn", "Sn", "Sn", "Sn", "Sn"], "cartesian_positions_angstrom": [[5.77, 3.363, -15.63], [1.984, 0.86, -15.786], [3.363, 5.283, -15.439], [4.278, 9.426, -15.485], [3.046, 8.846, -12.612], [4.634, 6.232, -12.587], [-0.001, 8.85, -12.635], [1.526, 6.216, -12.592], [1.545, 0.905, -12.639], [0.016, 3.538, -12.59], [4.633, 0.89, -12.574], [3.094, 3.521, -12.591], [3.078, 8.87, -10.364], [4.617, 6.207, -10.351], [-0.001, 8.87, -10.376], [1.539, 6.208, -10.356], [4.62, 0.882, -10.352], [3.08, 3.545, -10.354], [6.157, 3.544, -10.348], [1.544, 0.876, -10.372], [3.077, 7.097, -9.77], [4.618, 9.761, -9.777], [0.002, 7.1, -9.77], [1.537, 9.758, -9.783], [4.616, 4.435, -9.766], [1.544, 4.436, -9.765], [6.158, 1.767, -9.77], [3.081, 1.77, -9.772], [3.078, 7.106, -7.869], [4.616, 9.768, -7.874], [6.155, 7.106, -7.869], [1.539, 9.77, -7.878], [4.618, 4.439, -7.866], [1.54, 4.44, -7.866], [0.005, 1.774, -7.87], [3.076, 1.773, -7.87], [1.539, 7.996, -7.246], [4.616, 7.995, -7.245], [0.001, 10.656, -7.247], [3.078, -0.002, -7.247], [3.079, 5.33, -7.244], [0.002, 5.331, -7.243], [4.617, 2.663, -7.246], [1.541, 2.665, -7.243], [0.0, 0.003, -5.346], [3.077, 0.002, -5.345], [1.539, 2.668, -5.344], [0.001, 5.331, -5.344], [4.616, 2.666, -5.346], [3.078, 5.331, -5.344], [1.539, 7.996, -5.346], [4.615, 7.995, -5.344], [4.616, 9.77, -4.726], [1.538, 9.771, -4.725], [6.154, 1.778, -4.725], [4.616, 4.442, -4.724], [3.077, 1.778, -4.725], [1.539, 4.443, -4.724], [6.154, 7.106, -4.724], [3.077, 7.106, -4.724], [4.615, 9.77, -2.831], [1.538, 9.77, -2.831], [6.153, 1.776, -2.831], [4.615, 4.441, -2.831], [3.077, 1.776, -2.831], [1.538, 4.441, -2.831], [6.153, 7.105, -2.831], [3.077, 7.105, -2.831], [3.077, 8.882, -2.204], [6.153, 8.882, -2.204], [4.615, 0.888, -2.204], [3.077, 3.553, -2.204], [1.538, 0.888, -2.204], [6.153, 3.553, -2.204], [4.615, 6.217, -2.204], [1.538, 6.217, -2.204], [3.077, 8.882, -0.317], [6.153, 8.882, -0.317], [4.615, 0.888, -0.317], [3.077, 3.553, -0.317], [1.538, 0.888, -0.317], [6.153, 3.553, -0.317], [4.615, 6.217, -0.317], [1.538, 6.217, -0.317], [0.0, 0.0, 0.314], [3.077, 0.0, 0.314], [1.538, 2.664, 0.314], [0.0, 5.329, 0.314], [4.615, 2.664, 0.314], [3.077, 5.329, 0.314], [1.538, 7.993, 0.314], [4.615, 7.993, 0.314], [0.0, 0.0, 2.206], [3.077, 0.0, 2.206], [1.538, 2.664, 2.206], [0.0, 5.329, 2.206], [4.615, 2.664, 2.206], [3.077, 5.329, 2.206], [1.538, 7.993, 2.206], [4.615, 7.993, 2.206], [3.077, 8.882, 2.831], [6.153, 8.882, 2.831], [4.615, 0.888, 2.831], [3.077, 3.553, 2.831], [1.538, 0.888, 2.831], [6.153, 3.553, 2.831], [4.615, 6.217, 2.831], [1.538, 6.217, 2.831], [3.072, 8.88, 4.728], [6.148, 8.879, 4.726], [4.609, 0.884, 4.722], [3.075, 3.55, 4.723], [1.531, 0.881, 4.72], [6.152, 3.552, 4.724], [4.614, 6.219, 4.725], [1.537, 6.217, 4.726], [4.61, 9.769, 5.35], [1.53, 9.766, 5.349], [6.148, 1.773, 5.34], [4.613, 4.442, 5.342], [3.066, 1.771, 5.338], [1.538, 4.442, 5.346], [6.152, 7.104, 5.352], [3.074, 7.105, 5.352], [3.056, 1.768, 7.224], [4.615, 4.439, 7.234], [6.14, 1.774, 7.231], [1.541, 4.441, 7.242], [3.076, 7.103, 7.252], [-0.004, 7.101, 7.252], [1.52, 9.765, 7.249], [4.606, 9.77, 7.249], [4.593, 2.658, 7.839], [1.523, 2.665, 7.858], [0.001, 5.321, 7.872], [3.059, 10.654, 7.862], [3.085, 5.325, 7.874], [4.613, 7.995, 7.878], [1.535, 7.988, 7.878], [-0.015, 0.009, 7.879], [4.568, 2.647, 9.716], [1.51, 2.674, 9.756], [3.049, 10.652, 9.764], [3.106, 5.326, 9.79], [1.541, 7.988, 9.792], [4.623, 7.999, 9.789], [0.012, 5.313, 9.78], [6.131, 0.023, 9.803], [0.003, 7.088, 10.401], [3.029, 1.768, 10.375], [1.568, 4.438, 10.402], [4.589, 9.783, 10.406], [4.636, 4.395, 10.409], [6.112, 1.82, 10.41], [1.514, 9.775, 10.392], [3.093, 7.098, 10.419], [5.364, 3.094, 12.726], [1.7, 4.421, 13.082], [6.165, 6.924, 13.06], [2.9, 1.707, 13.044], [3.237, 7.179, 13.081], [1.318, 9.609, 13.032], [4.523, 9.857, 13.079], [1.423, 0.532, 15.493], [2.912, 5.502, 15.6], [5.574, 2.741, 15.785], [4.085, 9.988, 16.123], [0.628, 7.33, 15.957], [5.181, 5.612, 17.665], [0.338, 9.716, 17.955], [1.589, 3.605, 17.768], [2.964, 7.991, 18.044], [3.926, 1.655, 18.09], [2.849, 10.26, 20.057], [4.196, 4.047, 19.989], [5.254, 7.877, 20.068], [0.456, 1.606, 19.669], [1.599, 5.947, 19.709], [0.216, 4.685, 22.049], [1.142, 8.966, 22.268], [2.698, 2.87, 22.271], [3.546, 6.305, 22.163], [5.011, 0.532, 22.031]]}}, {"contact_face": "(101)", "contact_strains_percent": [6.2, 4.6], "area_angstrom2": 65.6, "formula": "C72Si72Sn38", "electron_barrier_eV": 0.88, "hole_barrier_eV": 2.02, "interface_energy_J_per_m2": 1.54, "rough_electron_barrier_at_the_opposite_face_eV": 1.97, "k_mesh": [4, 4, 1], "largest_force_eV_per_angstrom": 0.076, "relaxation_settled": true, "thickest_mixed_layer_angstrom": 0.0, "contact_atoms": 38, "contact_atoms_over_3.6_angstrom_from_the_semiconductors": 24, "structure_from_the_learned_potential": {"lattice_angstrom": [[-6.153, 0.0, 0.0], [3.077, -10.658, 0.0], [0.239, 0.982, 39.115]], "species": ["Sn", "Sn", "Sn", "Sn", "Sn", "Sn", "Sn", "Sn", "Sn", "Sn", "Sn", "Sn", "Sn", "Sn", "C", "C", "C", "C", "C", "C", "C", "C", "Si", "Si", "Si", "Si", "Si", "Si", "Si", "Si", "C", "C", "C", "C", "C", "C", "C", "C", "Si", "Si", "Si", "Si", "Si", "Si", "Si", "Si", "C", "C", "C", "C", "C", "C", "C", "C", "Si", "Si", "Si", "Si", "Si", "Si", "Si", "Si", "C", "C", "C", "C", "C", "C", "C", "C", "Si", "Si", "Si", "Si", "Si", "Si", "Si", "Si", "C", "C", "C", "C", "C", "C", "C", "C", "Si", "Si", "Si", "Si", "Si", "Si", "Si", "Si", "C", "C", "C", "C", "C", "C", "C", "C", "Si", "Si", "Si", "Si", "Si", "Si", "Si", "Si", "C", "C", "C", "C", "C", "C", "C", "C", "Si", "Si", "Si", "Si", "Si", "Si", "Si", "Si", "C", "C", "C", "C", "C", "C", "C", "C", "Si", "Si", "Si", "Si", "Si", "Si", "Si", "Si", "C", "C", "C", "C", "C", "C", "C", "C", "Si", "Si", "Si", "Si", "Si", "Si", "Si", "Si", "Sn", "Sn", "Sn", "Sn", "Sn", "Sn", "Sn", "Sn", "Sn", "Sn", "Sn", "Sn", "Sn", "Sn", "Sn", "Sn", "Sn", "Sn", "Sn", "Sn", "Sn", "Sn", "Sn", "Sn"], "cartesian_positions_angstrom": [[-5.555, -0.827, -15.602], [-2.475, -0.218, -15.586], [0.428, -7.766, -15.863], [-2.642, -7.341, -15.857], [-2.278, -4.312, -15.901], [-5.355, -3.91, -15.985], [-1.53, -9.768, -12.595], [1.558, -9.761, -12.585], [-4.618, -4.445, -12.636], [-1.541, -4.447, -12.623], [-0.03, -1.794, -12.592], [-3.095, -1.783, -12.61], [0.001, -7.11, -12.64], [-3.074, -7.109, -12.63], [-1.541, -9.771, -10.356], [-1.544, -4.443, -10.372], [-4.621, -4.443, -10.379], [1.536, -9.771, -10.35], [-0.004, -1.778, -10.354], [0.001, -7.109, -10.378], [-3.081, -1.777, -10.362], [-3.075, -7.11, -10.374], [-0.004, -3.559, -9.782], [-3.078, -8.883, -9.774], [-0.003, -8.882, -9.776], [-3.082, -3.556, -9.785], [-1.544, -0.889, -9.772], [-4.618, -0.888, -9.774], [-1.538, -6.221, -9.79], [1.538, -6.22, -9.794], [-3.079, -8.881, -7.867], [-0.002, -3.556, -7.872], [-0.002, -8.88, -7.867], [-3.08, -3.555, -7.873], [-1.542, -0.891, -7.866], [-1.538, -6.22, -7.877], [1.538, -6.219, -7.88], [-4.618, -0.89, -7.867], [-1.541, -2.668, -7.245], [-4.618, -2.667, -7.245], [1.536, -7.993, -7.244], [-1.54, -7.994, -7.244], [-3.08, -10.659, -7.242], [-0.003, -10.659, -7.243], [-0.0, -5.333, -7.25], [-3.078, -5.332, -7.251], [-1.54, -7.993, -5.344], [-3.077, -5.331, -5.347], [-4.616, -2.667, -5.344], [1.536, -7.994, -5.343], [-0.0, -5.331, -5.347], [-1.54, -2.667, -5.344], [-3.078, -0.0, -5.342], [-0.001, -0.0, -5.341], [-3.078, -8.882, -4.724], [1.538, -6.218, -4.725], [-0.001, -3.555, -4.725], [-0.002, -8.882, -4.724], [-1.538, -6.218, -4.725], [-3.077, -3.555, -4.725], [-4.616, -0.89, -4.724], [-1.539, -0.89, -4.724], [-3.077, -8.882, -2.831], [1.538, -6.217, -2.831], [0.0, -3.553, -2.831], [0.0, -8.882, -2.831], [-1.538, -6.217, -2.831], [-3.077, -3.553, -2.831], [-4.615, -0.888, -2.831], [-1.538, -0.888, -2.831], [1.538, -9.77, -2.204], [0.0, -7.105, -2.204], [-1.538, -4.441, -2.204], [-1.538, -9.77, -2.204], [-3.077, -7.105, -2.204], [-4.615, -4.441, -2.204], [0.0, -1.776, -2.204], [-3.077, -1.776, -2.204], [1.538, -9.77, -0.317], [0.0, -7.105, -0.317], [-1.538, -4.441, -0.317], [-1.538, -9.77, -0.317], [-3.077, -7.105, -0.317], [-4.615, -4.441, -0.317], [0.0, -1.776, -0.317], [-3.077, -1.776, -0.317], [-1.538, -7.993, 0.314], [-3.077, -5.329, 0.314], [-4.615, -2.664, 0.314], [1.538, -7.993, 0.314], [0.0, -5.329, 0.314], [-1.538, -2.664, 0.314], [-3.077, 0.0, 0.314], [0.0, 0.0, 0.314], [-1.538, -7.993, 2.206], [-3.077, -5.329, 2.206], [-4.615, -2.664, 2.206], [1.538, -7.993, 2.206], [0.0, -5.329, 2.206], [-1.538, -2.664, 2.206], [-3.077, 0.0, 2.206], [0.0, 0.0, 2.206], [1.538, -9.77, 2.831], [0.0, -7.105, 2.831], [-1.538, -4.441, 2.831], [-1.538, -9.77, 2.831], [-3.077, -7.105, 2.831], [-4.615, -4.441, 2.831], [0.0, -1.776, 2.831], [-3.077, -1.776, 2.831], [1.541, -9.767, 4.722], [0.001, -7.101, 4.726], [-1.539, -4.44, 4.73], [-1.535, -9.767, 4.722], [-3.076, -7.102, 4.726], [-4.616, -4.44, 4.73], [-0.003, -1.779, 4.718], [-3.079, -1.779, 4.718], [-3.073, -8.877, 5.344], [1.539, -6.216, 5.354], [-0.001, -3.552, 5.351], [0.004, -8.876, 5.344], [-1.538, -6.216, 5.354], [-3.077, -3.552, 5.351], [-4.618, -0.891, 5.333], [-1.542, -0.891, 5.333], [-1.548, -0.89, 7.219], [-4.625, -0.89, 7.219], [0.011, -8.876, 7.24], [-3.066, -8.876, 7.24], [0.0, -3.549, 7.255], [-3.077, -3.549, 7.255], [1.539, -6.218, 7.258], [-1.538, -6.218, 7.258], [-3.088, -0.002, 7.83], [-0.012, -0.001, 7.83], [-1.539, -2.654, 7.871], [-4.616, -2.654, 7.871], [1.552, -7.998, 7.878], [-1.524, -7.998, 7.877], [-0.0, -5.326, 7.88], [-3.077, -5.326, 7.879], [-3.114, -0.007, 9.702], [-0.037, -0.008, 9.702], [-1.535, -2.646, 9.787], [1.573, -8.006, 9.795], [-1.503, -8.004, 9.793], [-4.612, -2.645, 9.789], [-0.003, -5.322, 9.793], [-3.08, -5.322, 9.793], [-1.578, -0.852, 10.38], [-4.655, -0.85, 10.38], [0.04, -8.922, 10.413], [-3.034, -8.922, 10.414], [0.006, -3.533, 10.405], [-1.54, -6.225, 10.406], [-3.07, -3.533, 10.404], [1.536, -6.225, 10.408], [0.919, -10.218, 12.776], [-2.172, -10.207, 12.776], [1.486, -6.226, 13.065], [-1.587, -6.206, 13.055], [0.098, -3.522, 13.063], [-2.981, -3.544, 13.055], [-1.824, -8.299, 15.183], [1.243, -8.318, 15.259], [-2.578, -1.487, 15.22], [-5.644, -1.484, 15.327], [0.833, -4.848, 16.039], [-2.243, -4.868, 16.135], [0.766, -2.851, 18.283], [-2.164, -7.045, 18.251], [0.837, -10.219, 17.93], [0.912, -6.941, 18.21], [-2.236, -10.184, 17.906], [-2.31, -2.721, 18.274], [-5.33, -1.012, 20.663], [-2.218, -4.878, 20.487], [0.856, -8.652, 20.694], [0.857, -4.924, 20.731], [-2.223, -8.485, 20.99], [-2.25, -1.18, 20.958]]}, "structure_relaxed_in_r2scan": {"lattice_angstrom": [[-6.153, 0.0, 0.0], [3.077, -10.658, 0.0], [0.344, 1.075, 38.827]], "species": ["Sn", "Sn", "Sn", "Sn", "Sn", "Sn", "Sn", "Sn", "Sn", "Sn", "Sn", "Sn", "Sn", "Sn", "C", "C", "C", "C", "C", "C", "C", "C", "Si", "Si", "Si", "Si", "Si", "Si", "Si", "Si", "C", "C", "C", "C", "C", "C", "C", "C", "Si", "Si", "Si", "Si", "Si", "Si", "Si", "Si", "C", "C", "C", "C", "C", "C", "C", "C", "Si", "Si", "Si", "Si", "Si", "Si", "Si", "Si", "C", "C", "C", "C", "C", "C", "C", "C", "Si", "Si", "Si", "Si", "Si", "Si", "Si", "Si", "C", "C", "C", "C", "C", "C", "C", "C", "Si", "Si", "Si", "Si", "Si", "Si", "Si", "Si", "C", "C", "C", "C", "C", "C", "C", "C", "Si", "Si", "Si", "Si", "Si", "Si", "Si", "Si", "C", "C", "C", "C", "C", "C", "C", "C", "Si", "Si", "Si", "Si", "Si", "Si", "Si", "Si", "C", "C", "C", "C", "C", "C", "C", "C", "Si", "Si", "Si", "Si", "Si", "Si", "Si", "Si", "C", "C", "C", "C", "C", "C", "C", "C", "Si", "Si", "Si", "Si", "Si", "Si", "Si", "Si", "Sn", "Sn", "Sn", "Sn", "Sn", "Sn", "Sn", "Sn", "Sn", "Sn", "Sn", "Sn", "Sn", "Sn", "Sn", "Sn", "Sn", "Sn", "Sn", "Sn", "Sn", "Sn", "Sn", "Sn"], "cartesian_positions_angstrom": [[-5.695, -1.004, -15.481], [-2.597, -0.172, -15.329], [0.175, -7.804, -15.886], [-2.926, -7.297, -15.759], [-1.807, -4.439, -15.927], [-4.923, -3.885, -16.058], [-1.536, -9.75, -12.57], [1.567, -9.724, -12.561], [-4.642, -4.431, -12.645], [-1.559, -4.433, -12.63], [-0.017, -1.809, -12.572], [-3.089, -1.809, -12.594], [0.017, -7.14, -12.632], [-3.056, -7.116, -12.619], [-1.541, -9.77, -10.345], [-1.544, -4.444, -10.374], [-4.621, -4.442, -10.381], [1.537, -9.77, -10.341], [-0.001, -1.776, -10.348], [-0.001, -7.106, -10.375], [-3.079, -1.774, -10.359], [-3.078, -7.103, -10.366], [-0.004, -3.562, -9.779], [-3.076, -8.876, -9.764], [-0.004, -8.876, -9.766], [-3.081, -3.558, -9.783], [-1.544, -0.887, -9.765], [-4.615, -0.884, -9.764], [-1.538, -6.214, -9.782], [1.533, -6.213, -9.784], [-3.076, -8.876, -7.866], [-0.0, -3.55, -7.876], [0.001, -8.877, -7.867], [-3.078, -3.55, -7.878], [-1.539, -0.886, -7.868], [-1.538, -6.215, -7.877], [1.538, -6.214, -7.878], [-4.616, -0.887, -7.868], [-1.539, -2.663, -7.248], [-4.615, -2.663, -7.247], [1.538, -7.986, -7.244], [-1.537, -7.987, -7.244], [-3.077, -10.654, -7.244], [-0.001, -10.654, -7.243], [-0.0, -5.326, -7.25], [-3.077, -5.325, -7.25], [-1.537, -7.988, -5.345], [-3.077, -5.325, -5.348], [-4.615, -2.662, -5.347], [1.539, -7.989, -5.344], [0.0, -5.325, -5.348], [-1.538, -2.661, -5.348], [-3.077, 0.004, -5.345], [-0.0, 0.004, -5.345], [-3.076, -8.878, -4.724], [1.538, -6.214, -4.725], [-0.0, -3.551, -4.725], [0.0, -8.879, -4.724], [-1.538, -6.213, -4.725], [-3.076, -3.55, -4.725], [-4.615, -0.886, -4.724], [-1.539, -0.886, -4.724], [-3.077, -8.882, -2.831], [1.538, -6.217, -2.831], [0.0, -3.553, -2.831], [0.0, -8.882, -2.831], [-1.538, -6.217, -2.831], [-3.077, -3.553, -2.831], [-4.615, -0.888, -2.831], [-1.538, -0.888, -2.831], [1.538, -9.77, -2.204], [0.0, -7.105, -2.204], [-1.538, -4.441, -2.204], [-1.538, -9.77, -2.204], [-3.077, -7.105, -2.204], [-4.615, -4.441, -2.204], [0.0, -1.776, -2.204], [-3.077, -1.776, -2.204], [1.538, -9.77, -0.317], [0.0, -7.105, -0.317], [-1.538, -4.441, -0.317], [-1.538, -9.77, -0.317], [-3.077, -7.105, -0.317], [-4.615, -4.441, -0.317], [0.0, -1.776, -0.317], [-3.077, -1.776, -0.317], [-1.538, -7.993, 0.314], [-3.077, -5.329, 0.314], [-4.615, -2.664, 0.314], [1.538, -7.993, 0.314], [0.0, -5.329, 0.314], [-1.538, -2.664, 0.314], [-3.077, 0.0, 0.314], [0.0, 0.0, 0.314], [-1.538, -7.993, 2.206], [-3.077, -5.329, 2.206], [-4.615, -2.664, 2.206], [1.538, -7.993, 2.206], [0.0, -5.329, 2.206], [-1.538, -2.664, 2.206], [-3.077, 0.0, 2.206], [0.0, 0.0, 2.206], [1.538, -9.77, 2.831], [0.0, -7.105, 2.831], [-1.538, -4.441, 2.831], [-1.538, -9.77, 2.831], [-3.077, -7.105, 2.831], [-4.615, -4.441, 2.831], [0.0, -1.776, 2.831], [-3.077, -1.776, 2.831], [1.543, -9.768, 4.723], [0.002, -7.104, 4.728], [-1.538, -4.443, 4.733], [-1.536, -9.769, 4.723], [-3.075, -7.103, 4.728], [-4.614, -4.443, 4.732], [-0.002, -1.78, 4.718], [-3.079, -1.781, 4.718], [-3.071, -8.876, 5.348], [1.54, -6.218, 5.359], [0.001, -3.553, 5.354], [0.005, -8.878, 5.346], [-1.536, -6.218, 5.359], [-3.076, -3.553, 5.355], [-4.618, -0.892, 5.332], [-1.542, -0.891, 5.332], [-1.55, -0.893, 7.213], [-4.626, -0.894, 7.214], [0.013, -8.877, 7.24], [-3.064, -8.878, 7.243], [0.001, -3.552, 7.258], [-3.075, -3.551, 7.259], [1.541, -6.222, 7.262], [-1.536, -6.22, 7.262], [-3.092, -0.002, 7.828], [-0.014, -0.004, 7.83], [-1.537, -2.654, 7.877], [-4.614, -2.654, 7.878], [1.556, -8.002, 7.889], [-1.52, -8.001, 7.888], [0.002, -5.329, 7.89], [-3.076, -5.328, 7.89], [-3.112, -0.007, 9.7], [-0.034, -0.007, 9.702], [-1.536, -2.643, 9.796], [1.581, -8.012, 9.817], [-1.494, -8.012, 9.816], [-4.61, -2.641, 9.803], [0.002, -5.325, 9.8], [-3.075, -5.326, 9.799], [-1.578, -0.847, 10.372], [-4.654, -0.843, 10.375], [0.052, -8.936, 10.426], [-3.024, -8.934, 10.427], [0.006, -3.534, 10.411], [-1.537, -6.23, 10.423], [-3.068, -3.537, 10.42], [1.541, -6.229, 10.419], [0.92, -10.251, 12.758], [-2.17, -10.224, 12.77], [1.474, -6.187, 13.071], [-1.608, -6.179, 13.07], [0.073, -3.544, 13.051], [-2.995, -3.542, 13.06], [-1.77, -8.314, 15.072], [1.303, -8.345, 15.11], [-2.651, -1.441, 15.123], [-5.726, -1.482, 15.159], [0.894, -4.831, 16.133], [-2.183, -4.839, 16.524], [0.688, -2.879, 18.254], [-2.165, -7.221, 18.263], [0.809, -10.185, 17.565], [0.901, -7.011, 18.068], [-2.291, -10.228, 17.553], [-2.381, -2.528, 18.358], [-5.408, -0.865, 20.402], [-2.28, -4.879, 20.27], [0.939, -8.688, 20.534], [0.805, -4.858, 20.628], [-2.145, -8.42, 21.086], [-2.293, -1.114, 21.051]]}}], "run_times": ["structure search with the learned potential PET-MAD, 2 runs (182 to 183 atoms): 818 to 821 s each on 16 vCPUs (AMD EPYC).", "r²SCAN relaxation in our DFT code, 2 runs (182 to 183 atoms): 177 to 286 s each on 16 vCPUs (AMD EPYC).", "r²SCAN single point in our DFT code (183 atoms): 513 s on 16 vCPUs (AMD EPYC).", "r²SCAN single point in our DFT code (182 atoms): 158 s on 16 vCPUs (AMD EPYC)."]}